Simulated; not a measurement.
{"formula": "CaMg9Ag2", "space_group": "I4_1/amd", "property": "optical response and colour of a metal", "method": {"name": "r²SCAN", "program": "dft", "known_error": "In our tests on 21 metals, its reflectance near 633 nm missed the measured one by 4 percentage points in the median, but by 19 to 28 in copper, TiN and AuAl₂, and in an earlier test by 38 in VN."}, "notes": ["The spectrum is that of independent particles, without local fields or spin–orbit coupling. The free electrons' damping isn't calculated, but taken as 0.1 eV. The transitions between bands are smeared by 0.1 eV, and their lifetimes, which would smooth peaks and dips, are left out.", "A reflectance is a flat surface's at normal incidence, and the colour is that of its mirror reflection in daylight. They and ε are means over polarisations. The film is free-standing and has that mean ε, and the sunlight is AM1.5G. The sphere is far smaller than the wavelength, and a value for a range is a mean over photon energy.", "The lowest plasmon is taken as the first energy at which ε₁ rises through zero with an ε₂ under 2, or under 5 if that zero is sharp. The strongest peak of energy loss can lie far higher. Over 8 eV ε₁ often grazes zero, so the plasmon can be many eV wide, and another zero could have counted. Its energy hasn't been tested against measurement."], "structure": {"origin_choice": 2, "cell": {"a": 11.993, "c": 7.644}, "sites": [["Ca", "4a", 0, 0.75, 0.125], ["Mg", "4b", 0, 0.25, 0.375], ["Mg", "32i", 0.1228, 0.0502, 0.1872], ["Ag", "8d", 0, 0, 0.5]], "relaxed_in": "r²SCAN", "starting_structure": "a calculated one from the Alexandria database"}, "values": {"unscreened_plasma_energy_of_free_electrons_eV": 4.04, "least_unscreened_plasma_energy_over_polarisations_eV": 3.25, "polarisation_of_plasmon_and_onset": "across c", "lowest_plasmon_eV": 9.88, "interband_onset_eV": null, "reflectance_percent": {"450 nm": 78, "550 nm": 77, "633 nm": 79, "650 nm": 80}, "permittivity_at_633_nm": {"ε1": -19, "ε2": 14}, "interband_ε2": {"0.5 eV": 119, "0.75 eV": 77, "1 eV": 54, "1.25 eV": 38, "1.5 eV": 26, "2 eV": 13, "3 eV": 4.9, "5 eV": 1.4}, "plasmonic_quality_−ε1/ε2_at_633_nm": 1.4, "colour_CIELAB": {"L*": 90, "a*": 1, "b*": -1, "C*": 1}, "sunlight_absorbed_by_an_opaque_piece_percent": 20, "daylight_through_a_10_nm_film_percent": 26, "width_of_hyperbolic_range_eV": 0.0, "absorption_of_a_small_sphere_in_water_um2_per_um3": {"400 to 700 nm": 13, "700 to 1350 nm": 2.5}, "mean_interband_ε2_from_800_to_2500_nm": 58}, "ground_state": {"method": "r²SCAN", "program": "dft", "energy_above_hull_meV_per_atom": 24, "magnetic_order": "none"}, "notes_on_the_results": {"notes": ["The free electrons' plasma energy is 4.04 eV (4.4 across c and 3.3 along c). The plasmon is given for light polarised across c, where the crystal conducts best. With the transitions between bands, the lowest plasmon lies at 9.88 eV, where that polarisation's ε₁ rises through zero and ε₂, with the free electrons' part, is 0.36.", "For light polarised across c, the ε₂ of the transitions between bands is already over 1 at 0.3 eV, the lowest energy that is looked at, so no onset is given. A clear window, in which it stays under 1 just above the plasmon, is looked for only where the plasmon lies under 5 eV.", "Between 0.5 and 5 eV, a small sphere of it in water absorbs with its most prominent peak at 4.99 eV, where its cross-section for each volume is 373 μm² per μm³ and ε is −3.3 + 1.4i. The sphere's plasmon needs ε₁ near −3.5 and a small ε₂."]}, "run_times": {"this_property": ["r²SCAN single point with independent-particle optics (24 atoms, 108 k-points, 54-point k-mesh for the optics, 306 bands, k·p interpolation between the k-points): 63 s on 16 vCPUs (AMD EPYC)."]}}